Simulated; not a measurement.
{"formula": "Ag4CuF6", "space_group": "P4/mnc", "property": "relaxed structure and formation energy", "method": {"name": "r²SCAN", "program": "dft", "known_error": "On oxides and halides in our tests, it missed measured formation enthalpies by 0.07 eV per atom and volumes by 1% on average. Its competing phases and elements may have used any of our builds. Put on one zero, their energies agreed within 0.13 meV per atom in nine of ten, but about one magnetic run in fifty ended in another state."}, "notes": ["A learned potential took the relaxation's first steps, and DFT finished it. No distortion of lower symmetry was looked for, except any that an order of spins or orbitals brings, so the crystal may be unstable against one.", "The hull is built from a list of measured and predicted phases of these elements, in the same method. Most of those were relaxed by a learned potential and then loosely by DFT, which in a few left the potential's cell as it was.", "In our tests the cohesive energies of 22 transition metals missed by 0.4 eV per atom on average, and a compound carries its elements' errors in proportion.", "A label such as F1 counts that element's sites, in the structure's order.", "The formation energy is relative to fcc Ag, fcc Cu and F₂ molecules.", "Our list of phases has no other structure of this formula, so none was compared.", "r²SCAN can choose the wrong magnetic order, or give one to a crystal that really has none."], "caution": "Some of these results are doubtful; see the notes after them.", "structure": {"cell": {"a": 6.673, "c": 6.754}, "sites": [["Ag", "8g", 0.1481, 0.6481, 0.25], ["Cu", "2a", 0, 0, 0], ["F", "4e", 0, 0, 0.2751], ["F", "8h", 0.1119, 0.2989, 0]], "relaxed_in": "r²SCAN", "before_relaxation": {"source": "a calculated one from the Alexandria database", "space_group": "P4/mnc", "cell": {"a": 6.828, "c": 6.881}, "sites": [["Ag", "8g", 0.1487, 0.6487, 0.25], ["Cu", "2a", 0, 0, 0], ["F", "4e", 0, 0, 0.2735], ["F", "8h", 0.1093, 0.2992, 0]]}}, "values": {"formation_energy_eV_per_atom": -1.3, "energy_above_hull_meV_per_atom": 53, "cohesive_energy_eV_per_atom": 3.18, "band_gap_eV": 0.66, "gap_is_direct": true, "least_direct_gap_eV": 0.66, "density_g_per_cm3": 6.72, "volume_Å3_per_atom": 13.67, "magnetic_order": "ferromagnetic", "kind_of_order_is_decided_in_this_method": false, "net_moment_μB_per_formula_unit": 1.0, "dimensions_of_bonding": 3, "is_polar": false, "nearest_neighbours_Å": {"Cu–F": 1.86, "Ag–F": 2.45}, "neighbours": {"Ag": "8 F (6 at 2.45 to 2.55 and 2 at 2.89 Å) and 1 Ag at 2.80 Å [distorted AgF₈ triangular dodecahedron]", "Cu": "6 F (2 at 1.86 and 4 at 2.13 Å, the nearest two 180° apart) [CuF₆ octahedron, uneven bonds]", "F1": "1 Cu at 1.86 Å and 4 Ag at 2.55 Å", "F2": "1 Cu at 2.13 Å and 6 Ag (2 at 2.45, 2 at 2.54 and 2 at 2.89 Å)"}, "shortest_distances_of_other_pairs_Å": {"Ag–Cu": 3.06}, "lowest_mixture_of_other_formulas": [{"formula": "Ag2CuF4", "space_group": "P2_1/c", "share_of_atoms": 0.636, "formation_energy_eV_per_atom": -1.465, "structure_is_from": "our own calculations"}, {"formula": "AgF", "space_group": "P6_3/mmc", "share_of_atoms": 0.364, "formation_energy_eV_per_atom": -1.159, "structure_is_from": "our own calculations"}], "energy_above_that_mixture_meV_per_atom": 53}, "notes_on_the_results": {"notes": ["Another state ties with parallel spins, which are shown by convention.", "The lowest orders that were compared lie within 1 meV per magnetic atom of each other, so in this method the crystal would order only below about 10 K, if at all, unless other pairs of spins couple more strongly.", "Through its 8 F, Ag shares faces with 7 Ag and 2 Cu, edges with 2 Ag, and corners with 10 Ag and 2 Cu. Through its 6 F, Cu shares faces with 8 Ag, and corners with 8 Ag.", "The AgF in the mixture lies 20 meV per atom below a measured form, which is in space group Fm-3m (COD 9008598).", "The magnetic order is undecided, since the lowest states are too close to rank with confidence.", "The gap depends on the order: in r²SCAN and on the same k-points, another state, with opposed spins and no net moment, has a gap that is 0.10 eV wider.", "The band gap is direct, at Γ. Both edges of the gap belong to the minority spin.", "Without a U, the gap in r²SCAN of a compound with moments on an open d shell can be several times too narrow."]}, "run_times": {"relaxation_and_ground_state": ["The learned potential PET-MAD, first guess at the structure, which DFT may not use (22 atoms): 18 s on 4 vCPUs (AMD EPYC).", "r²SCAN single point, 7 runs (22 atoms): from 11 s (54 k-points, light settings) to 24 s (90 k-points, spin-polarised, light settings) on 4 vCPUs (AMD EPYC), summing to 2.3 min.", "r²SCAN single point, 10 runs (spin-polarised): from 10 s (22 atoms, 108 k-points, light settings) to 43 s (44 atoms, 64 k-points) on 16 vCPUs, summing to 4.7 min.", "r²SCAN relaxation (22 atoms, 54 k-points, spin-polarised, 7 steps): 17 s on 16 vCPUs (AMD EPYC).", "r²SCAN single point with band energies, 2 runs (22 atoms, 128 k-points, spin-polarised): 15 s (bands at 23 k-points) and 22 s (bands at 62 k-points) on 16 vCPUs (AMD EPYC).", "Together these used 1.7 vCPU-hours."]}}